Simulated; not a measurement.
{"formula": "NaMgSb", "space_group": "P4/nmm", "property": "orbital make-up of the electronic states", "method": {"name": "r²SCAN+rVV10, with Löwdin's projections of the states", "program": "our DFT code", "known_error": "In our tests on 61 crystals, our DFT code and VASP agreed within 0.05 eV on a centre and 1 point on a share nine times in ten, but another choice of orbitals often changes a share by 10 to 60% of itself, and typically moves a centre by 0.1 eV, or by 0.3 for an early metal's d and 0.7 for a metal's p."}, "notes": ["Our DFT code projects the states on free atoms' orbitals, made orthogonal by Löwdin's method, and our own script averages over energy, so counts and shares are approximate.", "A shell's centre is the mean energy of the middle 80% of its filled states, over all its element's atoms, and its marks are the means around their 10% and 90% points. Its count includes its share of the bonds, so a formally empty shell has one too.", "Energies are from the valence-band top, and states are counted down to −17 eV. A shell may have gaps between its marks, so its centre is a mean and needn't be a level. Weight in a distant band can pull a mark far out, and the centre too.", "The shares of the highest filled and the lowest empty state are means over any states that are degenerate with them. Those within 0.3 eV can differ, since a flatter band nearby can outweigh that state.", "These states are calculated without spin–orbit coupling, which would split Sb 5p.", "The remaining notes are on the crystal's structure and ground state.", "The gap in r²SCAN+rVV10 is typically 20 to 30% too narrow, by our tests.", "With spin–orbit coupling a gap in r²SCAN+rVV10 is usually too narrow, so it needn't be nearer the real one than the gap without."], "caution": "Some of these results are doubtful; see the notes after them.", "structure": {"origin_choice": 2, "cell": {"a": 4.624, "c": 7.598}, "sites": [["Na", "2c", 0.25, 0.25, 0.3586], ["Mg", "2a", 0.75, 0.25, 0], ["Sb", "2c", 0.25, 0.25, 0.7736]], "relaxed_in": "r²SCAN+rVV10", "starting_structure": "a measured one from the Crystallography Open Database"}, "values": {"filled_shells": {"Sb 5s": {"electrons_per_atom": 1.8, "centre_eV": -8.67, "lower_mark_eV": -9.2, "upper_mark_eV": -6.2}, "Sb 5p": {"electrons_per_atom": 4.8, "centre_eV": -1.7, "lower_mark_eV": -3.4, "upper_mark_eV": -0.5}}, "shares_within_0.3_eV_of_the_valence_band_top_percent": {"Sb 5p": 96, "the rest": 4}, "shares_within_0.3_eV_of_the_conduction_band_bottom_percent": {"Sb 5p": 5, "Sb 5s": 3, "the rest": 93}, "shares_of_the_highest_filled_state_percent": {"Sb 5p": 97, "the rest": 3}, "shares_of_the_lowest_empty_state_percent": {"Sb 5p": 3, "Sb 5s": 3, "the rest": 94}}, "ground_state": {"method": "r²SCAN+rVV10", "program": "our DFT code", "energy_above_hull_meV_per_atom": 0, "magnetic_order": "none"}, "notes_on_the_results": {"notes": ["The rest of the states lies in shells that aren't named, such as most elements' outer s, or in no orbital, as between the atoms. At the conduction-band bottom it is so large that the named shells are a poor description. Most metals' empty p shells aren't projected on, so their neighbours' counts and shares take in part of that weight."]}, "run_times": {"this_property": ["Our DFT code, r²SCAN+rVV10 single point with density of states (6 atoms, 144 k-points, 1,152-point k-mesh for the density of states): 10 s on 16 vCPUs (AMD EPYC)."]}}